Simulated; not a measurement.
{"formula": "K4Mg2SnGe", "space_group": "Amm2", "property": "refractive index and optical absorption", "method": {"name": "r²SCAN by independent particles, moved to HSE06's gap, without excitons, local fields, phonons or spin–orbit coupling", "program": "dft", "known_error": "In our tests on 54 crystals with direct gaps over 1.2 eV, it missed the refractive index measured below the gap by 3% on average, while Abbe numbers were about a quarter too high, and absorption near the edge was often only half the measured."}, "caution": "The crystal's structure or ground state is in some doubt; see the notes after the results.", "structure": {"cell": {"a": 6.409, "b": 10.838, "c": 8.538}, "sites": [["K", "4d", 0, 0.1682, 0], ["K", "4e", 0.5, 0.1716, 0.2679], ["Mg", "4c", 0.2566, 0, 0.6478], ["Sn", "2a", 0, 0, 0.3847], ["Ge", "2b", 0.5, 0, 0.8912]], "relaxed_in": "r²SCAN", "starting_structure": "a calculated one from the Open Quantum Materials Database"}, "values": {"refractive_index_at_long_wavelengths": 3.4, "electronic_permittivity": 11.5, "refractive_index_at_589_nm": 3.46, "refractive_index_at_589_nm_by_polarisation": {"along a": 3.72, "along b": 2.49, "along c": 4.01}, "birefringence_at_long_wavelengths": 0.658, "birefringence_at_589_nm": 1.517, "abbe_number": null, "onset_of_direct_absorption_at_1_per_μm_eV": 0.79, "onset_above_band_gap_eV": 0.46, "onset_of_direct_absorption_at_10_per_μm_eV": 1.44, "direct_absorption_at_589_nm_per_μm": 64, "efficiency_of_an_ideal_solar_cell_0.5_μm_thick_by_direct_absorption_percent": 4.9}, "ground_state": {"method": "r²SCAN", "program": "dft", "energy_above_hull_meV_per_atom": 23, "magnetic_order": "none"}, "notes_on_the_results": {"notes": ["Every transition is moved up by 0.05 eV, which makes the least direct gap 0.66 eV, as in HSE06. The band gap in HSE06 is 0.32 eV, and without phonons nothing is absorbed between the two.", "The transition across r²SCAN's least direct gap, at Γ, is allowed: its Kane energy 2|p|²/m is 1.83 eV, as a mean over polarisations (5.5 along a, 0.00 along b and 0.00 along c).", "Some polarisation reaches 1 per μm at 0.69 eV, and at 0.97 eV all of them do, a spread of 0.28 eV. By axis, it is first reached at 0.69 eV along a, 0.80 eV along b and 0.97 eV along c.", "Up to 8 eV, the mean ε₂, smoothed by 0.1 eV, has peaks of 22 at 1.9 eV and 7.0 at 3.3 eV.", "Light of 589 nm lies above the direct gap, so the index there is the real part of a complex one, which we haven't tested and which can change fast with the wavelength. The mean index doesn't rise from 656 nm to 486, where it is 4.12 and 1.62, so it has no Abbe number.", "Sunlight (AM1.5G) offers 68.5 mA/cm² above the band gap of 0.32 eV, of which a film 500 nm thick on a mirror, with no reflection at its front, absorbs 57.0 by direct transitions. With only the radiative loss of a perfect absorber with that gap, a film's efficiency would be 4.9%.", "The onsets share the error of HSE06's gap. In our tests on 27 semiconductors to which it gave under 1 eV, HSE06 missed the measured gap by 0.2 eV on average.", "The remaining notes are on the crystal's structure and ground state.", "In r²SCAN, a gap as narrow as this crystal's is often half the real one, or less."]}, "run_times": {"this_property": ["HSE06 single point with band energies (8 atoms, 75 k-points, bands at 7 k-points): 21 s on 16 vCPUs (AMD EPYC).", "r²SCAN single point with independent-particle optics (8 atoms, 120 k-points, 60-point k-mesh for the optics, 93 bands, k·p interpolation between the k-points): 52 s on 4 vCPUs (Intel Xeon).", "r²SCAN single point with independent-particle optics (8 atoms, 120 k-points, 1 k-point for the optics, 15 empty bands): 26 s on 4 vCPUs (Intel Xeon).", "Together these used 11 vCPU-minutes."]}}